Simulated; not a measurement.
{"molecule": "SnCl3(OSiH3)", "what": "The cross section and rate for the ionisation of trichloro(siloxo)tin by electrons, with its polarisability, in the gas", "formula": "H3Cl3OSiSn", "ligands": {"OSiH3": "siloxo"}, "about": "Each species is calculated as one molecule in vacuum, in its lowest form found. Molecules are chosen to fill series, and some have never been made.", "series": ["The ions of MCl3(OSiH3), in the gas", "The ions of SnCl3X, in the gas"], "method": {"structure": "The lowest form found of the neutral, a singlet, from starts that the learned potential OrbMol-v2 proposed. It was relaxed in ωB97X-D3(BJ), in PySCF.", "cross_section": "The binary-encounter-Bethe (BEB) model of Kim and Rudd (Phys. Rev. A 50, 3954), a formula with no fitted constant, on the binding and kinetic energies of Hartree–Fock orbitals from PySCF 2.15.1. Those are in def2-TZVP. The level with the largest share (89%) of the orbital that ωB97X-D3(BJ)'s ion lacks is moved to ωB97M-V's vertical ionisation energy, as is any that lies above that, and the others keep Hartree–Fock's energies, which are often too deep. The rates depend strongly on those levels, so they're rougher than the peak. It's the total over all the ions that a collision gives, but leaves out excitation followed by autoionisation. Orbitals of like energies are listed together. Atoms beyond Ne have that basis uncontracted, and SBKJC core potentials, after Huo and Kim (Chem. Phys. Lett. 319, 576). Ionisation from those cores is left out.", "on_G₀W₀'s_levels": "The same sum, on ωB97X-D3(BJ)'s orbitals in that basis, with their binding energies from PySCF's G₀W₀ (density-fitted, by analytic continuation), and with no level moved. Each estimates a band of the photoelectron spectrum, without spin–orbit coupling, though beyond about 20 eV a real band often breaks up into satellites. Levels that DFT puts deeper than 40 eV only keep DFT's energies, and are marked so. A level's make-up is Löwdin's, in the free atoms' orbitals.", "dipole_and_polarisability": "ωB97M-V without its VV10 term, in PySCF, with all electrons in x2c-TZVPPall and diffuse functions. The polarisability is the electronic part alone, from the dipole in small static fields."}, "checks_against_measurements": ["On 13 measured peak cross sections of main-group molecules (etchants, CO2 and halides of Si, Ga, Ge and Sn), BEB on Hartree–Fock's levels is off by a mean of 1.54 Å² (20.6%), and it misses the limits that were set beforehand (20% in values, 50% in their differences, and 85% of those with the right sign). Its mean signed error is -9.8%, and its largest is 3.71 Å². Its differences between related molecules are 38% off, and 10 of the 11 that are clearly not zero have the right sign. On those 13, BEB on G₀W₀'s levels is off by 22.7%, and misses the limits too. On 7 more (alcohols, oxides of nitrogen and C2H2), which are too few to judge, the two are off by 12.5% and 20.6%, or 16.1% and 19.5% with a rough value for SiMe4.", "The rates, and the cross sections away from the peak, aren't checked.", "On 240 measured photoelectron bands up to 20 eV, of 50 small closed-shell molecules with no metal (matched in order), G₀W₀ is off by a mean of 0.24 eV (1.6%) and at most 1.0 eV, which passes the limit of 3% that was set beforehand. On 58 measured first bands of closed shells, many with heavy atoms, G₀W₀ is off by a mean of 0.15 eV (1.3%) and at most 0.5 eV, which passes the limit of 3% that was set beforehand. Radicals' aren't checked.", "On 16 measured polarisabilities (of hydrides, halides, three metallocenes and OsO4), ωB97M-V is off by a mean of 0.31 Å³ (3.6%), which passes the limit of 6% that was set beforehand, as do its trends. It had no case like this one, so this counts as unchecked."], "vertical_ionisation_energy_eV": {"ωB97M-V": 11.36, "PBE0-D3(BJ)": 11.0, "r²SCAN-D4": 10.63, "B2GP-PLYP-D3(BJ)": 11.55, "CCSD(T)": 11.56}, "Hartree–Fock_orbitals_[binding_eV,kinetic_eV,electrons]": [[12.7, 28.6, 2, "moved to the ionisation energy"], [12.8, 26.2, 2], [13.2, 24.0, 6], [13.6, 23.1, 6], [14.7, 26.6, 4], [16.0, 34.8, 6], [18.5, 20.1, 2], [20.6, 26.1, 2], [30.0, 14.6, 4], [30.6, 13.7, 2], [36.1, 70.8, 2], [559.9, 794.5, 2]], "BEB_cross_section_Å²": {"12 eV": 0.0649, "15 eV": 1.32, "20 eV": 5.34, "30 eV": 11.1, "50 eV": 15.7, "70 eV": 16.6, "100 eV": 16.1, "200 eV": 12.6, "500 eV": 7.27, "1000 eV": 4.38}, "its_peak": {"eV": 72, "Å²": 16.6}, "BEB_rate_coefficient_for_Maxwellian_electrons_m³_per_s": {"kT = 2 eV": {"value": 1.8e-16, "with_the_methods'_highest_and_lowest_ionisation_energies": [1.8e-16, 2.1e-16]}, "kT = 3 eV": {"value": 2.1e-15, "with_the_methods'_highest_and_lowest_ionisation_energies": [2.1e-15, 2.3e-15]}, "kT = 5 eV": {"value": 1.8e-14, "with_the_methods'_highest_and_lowest_ionisation_energies": [1.8e-14, 1.9e-14]}, "kT = 10 eV": {"value": 1.1e-13, "with_the_methods'_highest_and_lowest_ionisation_energies": [1.1e-13, 1.1e-13]}}, "on_G₀W₀'s_levels": {"G₀W₀_levels_[binding_eV,kinetic_eV,electrons,make-up]": [[11.8, 35.7, 2, "41% H 1s, 39% O 2p"], [12.1, 32.0, 2, "43% H 1s, 32% O 2p"], [12.4, 24.2, 6, "98% Cl 3p"], [12.8, 23.4, 6, "92% Cl 3p"], [13.7, 30.2, 4, "40% Cl 3p, 28% O 2p"], [14.7, 28.2, 4, "45% Cl 3p, 26% O 2p"], [15.0, 33.3, 2, "37% O 2p, 27% Cl 3p"], [17.3, 18.8, 2, "31% Cl 3p"], [18.9, 24.3, 2, "34% O 2p, 24% Si 3s"], [25.5, 14.7, 4, "88% Cl 3s"], [26.1, 14.2, 2, "81% Cl 3s"], [30.5, 70.4, 2, "76% O 2s"], [523.5, 793.9, 2, "100% O 1s", "DFT's"]], "BEB_cross_section_Å²": {"12 eV": 0.0131, "15 eV": 1.97, "20 eV": 6.6, "30 eV": 12.9, "50 eV": 17.7, "70 eV": 18.6, "100 eV": 17.8, "200 eV": 13.8, "500 eV": 7.92, "1000 eV": 4.75}, "its_peak": {"eV": 70, "Å²": 18.6}, "BEB_rate_coefficient_for_Maxwellian_electrons_m³_per_s": {"kT = 2 eV": 2.5e-16, "kT = 3 eV": 2.8e-15, "kT = 5 eV": 2.2e-14, "kT = 10 eV": 1.3e-13}, "agreement": "Its first level, at 11.83 eV, is 4% above ωB97M-V's vertical ionisation energy. Its peak is 12% above that on Hartree–Fock's levels, and its rate at kT = 3 eV is 30% above theirs."}, "in_ωB97M-V": {"dipole_moment_D": 0.53, "mean_polarisability_Å³": 15.8}, "atoms_in_ωB97X-D3(BJ)_Å": "Sn 0.000 0.000 0.000; Cl 1.044 -0.564 1.941; Cl -1.613 -1.534 -0.498; Cl -0.908 2.075 0.188; Si 1.427 -0.977 -2.740; O 1.279 0.009 -1.424; H 1.464 -2.398 -2.313; H 2.689 -0.618 -3.422; H 0.279 -0.783 -3.659", "run_times": ["ωB97X-D3(BJ) relaxations of a neutral species, with its vibrations, and its single points in four functionals and with spin–orbit coupling, and its ions at that structure, its Hartree–Fock orbitals and its dipole in small fields, in PySCF (9 atoms): 842 s on 8 vCPUs (AMD EPYC).", "ωB97X-D3(BJ) single points of a neutral and its cation, with the neutral's Hartree–Fock orbitals and G0W0 levels, in PySCF (9 atoms): 128 s on 8 vCPUs (AMD EPYC)."]}